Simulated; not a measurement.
{"formula": "Y2Cr3O12", "space_group": "P-1", "property": "effective masses", "method": {"name": "r²SCAN without spin–orbit coupling or phonons, as the bare bands' conductivity masses, averaged over each edge's carriers at 300 K", "program": "The DFT code and BoltzTraP2 26.3.1"}, "notes": ["A carrier's mass is the harmonic mean over directions.", "The distance to the next band is the least at one k-point, among the states within 0.1 eV of the edge.", "A density-of-states mass gives the effective density of states at 300 K, and can lie under the conductivity mass where a band isn't parabolic.", "Values are capped at 50 mₑ. A heavier mass is only rough, and the interpolation's noise can make it far too light.", "Coordinates of k are in the reciprocal axes of the conventional cell.", "The remaining notes are on the crystal's structure and ground state.", "The gap in r²SCAN is typically 20 to 30% too narrow, by our tests."], "caution": "Some of these results are doubtful; see the notes after them.", "values": {"electron_mass_mₑ": 5.2, "electron_masses_by_direction_mₑ": {"at 15° from the normal to the bc plane": 3.0, "at 10° from b": 5.9, "at 3° from the normal to the ab plane": 14}, "electron_density_of_states_mass_mₑ": 3.8, "effective_density_of_conduction_states_at_300_K_per_cm3": 1.9e+20, "conduction_bottom_at": "Γ", "distance_to_the_next_conduction_band_eV": 0.05, "hole_mass_mₑ": 7.7, "hole_masses_by_direction_mₑ": {"at 18° from the normal to the ac plane": 3.0, "at 18° from a": 18, "normal to the ab plane": "over 50"}, "hole_density_of_states_mass_mₑ": 9.5, "effective_density_of_valence_states_at_300_K_per_cm3": 7.4e+20, "valence_top_at": "near k = (0.32, 0.39, 0.41)", "distance_to_the_next_valence_band_eV": 0.04}, "structure": {"cell": {"a": 5.032, "b": 6.747, "c": 14.05, "alpha": 84.35, "beta": 80.03, "gamma": 68.64}, "sites": [["Y", "2i", 0.1208, 0.2053, 0.0471], ["Y", "2i", 0.1371, 0.8696, 0.374], ["Cr", "2i", 0.3483, 0.9823, 0.7977], ["Cr", "2i", 0.3714, 0.6201, 0.1211], ["Cr", "2i", 0.4071, 0.2751, 0.4523], ["O", "2i", 0.1382, 0.0248, 0.9083], ["O", "2i", 0.1694, 0.5426, 0.0592], ["O", "2i", 0.2096, 0.2819, 0.5577], ["O", "2i", 0.1963, 0.6888, 0.2267], ["O", "2i", 0.1746, 0.9003, 0.7317], ["O", "2i", 0.3052, 0.1474, 0.3822], ["O", "2i", 0.2461, 0.86, 0.5315], ["O", "2i", 0.3256, 0.5694, 0.8695], ["O", "2i", 0.3362, 0.1862, 0.1803], ["O", "2i", 0.3728, 0.5131, 0.4072], ["O", "2i", 0.4033, 0.1876, 0.7427], ["O", "2i", 0.4477, 0.8235, 0.0574]], "relaxed_in": "r²SCAN", "starting_structure": "a calculated one from the Materials Project"}, "ground_state": {"method": "r²SCAN", "program": "dft", "energy_above_hull_meV_per_atom": 31, "magnetic_order": "none"}, "notes_on_the_results": {"notes": ["Holes, whose edge lies at a point near k = (0.32, 0.39, 0.41): 3.03 mₑ at 18° from the normal to the ac plane, 17.8 at 18° from a and 500 normal to the ab plane, with a harmonic mean of 7.74. Their density-of-states mass, with all bands and valleys, is 9.53 mₑ. At the edge's own wavevector, the next band lies 0.24 eV lower. Among the states within 0.1 eV of the edge, that vertical distance falls to about 0.04 eV.", "The remaining notes are on the crystal's structure and ground state.", "The crystal lies 31 meV per atom above another structure of this formula, one built by analogy with a form of Y₂Mo₃O₁₂, in space group Pba2."], "on_the_method": {"known_error": "We have no test on bands as narrow as its electrons' and holes', whose masses depend strongly on the functional, and whose real carriers often hop as small polarons."}}, "run_times": {"this_property": ["r²SCAN single point with band energies, 5 runs (34 atoms, 24 k-points): from 8 s (bands at 1 k-point) to 2.3 min (bands at 300 k-points) on 16 vCPUs (Intel Xeon), summing to 6.0 min.", "BoltzTraP2, band interpolation and Boltzmann transport (34 atoms, 12 bands, 334 irreducible k-points): 5 s on 4 vCPUs (AMD EPYC).", "Together these used 96 vCPU-minutes."]}}